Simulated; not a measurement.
{"formula": "NaPtPS4", "space_group": "I4/mcm", "property": "effective masses", "method": {"name": "r²SCAN without spin–orbit coupling or phonons, as the bare bands' conductivity masses, averaged over each edge's carriers at 300 K", "program": "The DFT code and BoltzTraP2 26.3.1", "known_error": "In our tests against HSE06 with spin–orbit coupling, r²SCAN's mean masses were 8% off for the electrons of 12 semiconductors and 13% off for the holes of nine, which were mostly too light."}, "notes": ["A carrier's mass is the harmonic mean over directions.", "The distance to the next band is the least at one k-point, among the states within 0.1 eV of the edge.", "Coordinates of k are in the reciprocal axes of the conventional cell.", "The remaining notes are on the crystal's structure and ground state.", "The gap in r²SCAN is typically 20 to 30% too narrow, by our tests."], "structure": {"cell": {"a": 7.318, "c": 12.447}, "sites": [["Na", "4a", 0, 0, 0.25], ["Pt", "4d", 0, 0.5, 0], ["P", "4b", 0, 0.5, 0.25], ["S", "16l", 0.1492, 0.6492, 0.1404]], "relaxed_in": "r²SCAN", "starting_structure": "a calculated one, made by putting other elements into a structure from the Materials Project or the Crystallography Open Database and relaxing it with the learned potential PET-OMat"}, "values": {"electron_mass_mₑ": 0.63, "electron_masses_by_direction_mₑ": {"in the ab plane": 1.0, "along c": 0.36}, "electron_density_of_states_mass_mₑ": 1.4, "effective_density_of_conduction_states_at_300_K_per_cm3": 4.1e+19, "conduction_bottom_at": "zone-boundary point k = (0.5, 0.5, 0)", "distance_to_the_next_conduction_band_eV": 0.42, "hole_mass_mₑ": 1.6, "hole_masses_by_direction_mₑ": {"in the ab plane": 2.1, "along c": 1.0}, "hole_density_of_states_mass_mₑ": 1.6, "effective_density_of_valence_states_at_300_K_per_cm3": 5e+19, "valence_top_at": "zone-boundary point k = (0, 0, 1)", "distance_to_the_next_valence_band_eV": 0.43}, "ground_state": {"method": "r²SCAN", "program": "dft", "energy_above_hull_meV_per_atom": 12, "magnetic_order": "none"}, "run_times": {"this_property": ["r²SCAN single point with band energies (14 atoms, 32 k-points, bands at 27 k-points): 13 s on 4 vCPUs (Intel Xeon).", "r²SCAN single point with band energies, 5 runs (14 atoms, 32 k-points): from 6 s (bands at 52 k-points) to 8 s (bands at 320 k-points) on 16 vCPUs, summing to 38 s.", "BoltzTraP2, band interpolation and Boltzmann transport (14 atoms, 4 bands, 462 irreducible k-points): 11 s on 4 vCPUs (AMD EPYC).", "Together these used 12 vCPU-minutes."]}}